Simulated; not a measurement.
{"formula": "MgZn3Te4", "space_group": "I-42m", "property": "piezoelectric response", "method": {"name": "r²SCAN+rVV10, from the Berry phases and stresses of strained cells, the Born charges and the vibrations at Γ, at 0 K, with the response to a field in r²SCAN", "program": "dft", "known_error": "In our tests of r²SCAN on three crystals like wurtzite, d₃₃ was 2 to 20% from the measured one, and a soft crystal's coefficients, or those whose electrons' and atoms' parts largely cancel, can be much further off."}, "notes": ["The coefficients are the independent ones of one domain, in Voigt's notation, with x along a and y in the plane of a and b. e is for a held strain, and d for a free crystal.", "The values leave out spin–orbit coupling.", "The remaining notes are on the crystal's structure and ground state.", "The gap in r²SCAN+rVV10 is typically 20 to 30% too narrow, by our tests.", "With spin–orbit coupling a gap in r²SCAN+rVV10 is usually too narrow, so it needn't be nearer the real one than the gap without."], "caution": "Some of these results are doubtful; see the notes after them.", "structure": {"cell": {"a": 6.179, "c": 12.318}, "sites": [["Mg", "2a", 0, 0, 0], ["Zn", "2b", 0, 0, 0.5], ["Zn", "4d", 0, 0.5, 0.25], ["Te", "8i", 0.2409, 0.2409, 0.3713]], "relaxed_in": "r²SCAN+rVV10", "starting_structure": "a calculated one from the Alexandria database"}, "values": {"largest_longitudinal_e_C_per_m2": 0.0, "largest_longitudinal_d_pC_per_N": 0.0, "largest_shear_d_pC_per_N": 0.2, "size_of_hydrostatic_d_pC_per_N": 0.0, "largest_longitudinal_g_mV_m_per_N": 0.5, "largest_thickness_coupling_k2_percent": 0.0, "largest_shear_thickness_coupling_k2_percent": 0.0, "largest_clamped_film_e31f_C_per_m2": 0.01, "largest_harvesting_figure_GPa": 0.0, "e_C_per_m2": {"e14": -0.01, "e36": 0.0}, "d_pC_per_N": {"d14": -0.2, "d36": 0.1}, "elastic_constants_GPa": {"C11": 66.1, "C12": 39.5, "C13": 39.7, "C33": 65.9, "C44": 28.2, "C66": 28.2}}, "ground_state": {"method": "r²SCAN+rVV10", "program": "dft", "energy_above_hull_meV_per_atom": 14, "magnetic_order": "none"}, "notes_on_the_results": {"notes": ["The longitudinal e is largest in size along (x, y, z) = (0.58, 0.58, 0.58), at 0.00 C/m². Of that, +0.68 comes from the electrons with the atoms held, and −0.68 from the atoms' shifts.", "A plate's most nearly longitudinal thickness vibration has a coupling k² of under 0.1%, however the plate is cut. A shear thickness vibration's k² is under 0.1% in any cut.", "In a film that its substrate holds in the plane, the transverse coefficient e₃₁,f, which is the charge on its faces for a stretch in the plane, is up to 0.01 C/m² in size, with the film's normal along (x, y, z) = (0.45, 0.45, 0.77). The harvesting figure e₃₁,f²/ε is under 0.1 GPa.", "In size, the largest longitudinal d is 0.0 pC/N, along (x, y, z) = (0.58, 0.58, 0.58). The largest voltage coefficient g of a plate with electrodes on its faces, which is d over the free crystal's permittivity, both along its normal, is 0.5 mV m/N, along (x, y, z) = (0.58, 0.58, 0.58). The largest shear coefficient of any cut is 0.2 pC/N in size, with the field along a, and the shear in the plane normal to the field. The crystal isn't polar, so an equal pressure on all sides gives no polarisation.", "No total e here reaches 0.1 C/m², and two programs' values can differ by 0.02 C/m², so e and the figures that follow from it are rough."]}, "run_times": {"this_property": ["r²SCAN+rVV10 finite-difference Γ-point phonons with their ground state (8 atoms, 75 k-points): 35 s on 16 vCPUs (AMD EPYC).", "r²SCAN DFPT permittivity and Born charges with their ground state (8 atoms, 75 k-points, 7×7×7 k-mesh for the density and further k-points of its own for the field's response): 39 s on 16 vCPUs (AMD EPYC).", "r²SCAN+rVV10 single point with Berry-phase polarisation, 5 runs (8 atoms, 4×4×4 k-mesh): 45 s to 1.7 min each on 4 vCPUs, summing to 6.6 min.", "Together these used 46 vCPU-minutes."]}}